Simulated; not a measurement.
{"formula": "KTaS5", "space_group": "P2_1/c", "property": "point defect", "of": {"defect": "S vacancy", "site": ["S", "4e", 0.2046, 0.2167, 0.8128]}, "method": {"name": "DD-RSH-CAM supercell at one k-point, with the atoms held where r²SCAN left them after a search in PBEsol, and corrected for its size", "program": "VASP 6.6.1, with our DFT code for the band gap and the permittivities, and pydefect 0.10.1 for the correction", "known_error": "Seven anion vacancies' levels were 0.2 eV from measured ones on average."}, "notes": ["VASP then ran DD-RSH-CAM on three of the defect's structures and on the perfect cell, with the atoms held. Those are the states that were stable in r²SCAN or might become so, and the hybrid hasn't tested any other charge. The valence-band top is the perfect cell's highest level, moved by r²SCAN's step from its k-point to the true top, and the gap of 3.0 eV is DD-RSH-CAM's by our DFT code. These values leave out spin–orbit coupling, which hardly changes the ground state's gap. DD-RSH-CAM's share of exact exchange falls from 100% at short range to 18% at long range, which is the inverse of the crystal's electronic permittivity, and is half way between at 0.4 Å. Where a band edge is made of d levels whose shell isn't full, DD-RSH-CAM's gap can be far too wide: by 1 to 3 eV in the monoxides from MnO to NiO (Liu et al., 2020, J. Phys.: Condens. Matter 32, 015502). In our tests it is 0.7 eV too wide in TiO₂, whose shell is empty, and in LiCoO₂, whose cobalt has no moment, it is 6.5 eV where HSE06 gives 4.2.", "The remaining notes are on the crystal's structure and ground state.", "The gap in r²SCAN is typically 20 to 30% too narrow, by our tests."], "caution": "Some of these results are doubtful; see the notes after them.", "structure": {"cell": {"a": 15.388, "b": 6.466, "c": 15.615, "beta": 120.47}, "sites": [["K", "4e", 0.1493, 0.1392, 0.0852], ["K", "4e", 0.3496, 0.6371, 0.9323], ["Ta", "4e", 0.0362, 0.0659, 0.7444], ["Ta", "4e", 0.4649, 0.5815, 0.7084], ["S", "4e", 0.0402, 0.6508, 0.3775], ["S", "4e", 0.0572, 0.5966, 0.1094], ["S", "4e", 0.1112, 0.7308, 0.7378], ["S", "4e", 0.1237, 0.1622, 0.3751], ["S", "4e", 0.2046, 0.2167, 0.8128], ["S", "4e", 0.297, 0.7385, 0.6056], ["S", "4e", 0.3754, 0.6464, 0.2496], ["S", "4e", 0.3885, 0.2471, 0.6263], ["S", "4e", 0.4453, 0.083, 0.0538], ["S", "4e", 0.4594, 0.1342, 0.3372]], "relaxed_in": "r²SCAN", "starting_structure": "a measured one from the Crystallography Open Database"}, "values": {"host_band_gap_eV": 2.99, "stable_charges": null, "transition_levels": [{"charges": "0/-1", "above_valence_band_eV": 2.53, "below_conduction_band_eV": 0.45}, {"charges": "-1/-2", "above_valence_band_eV": null, "below_conduction_band_eV": null}]}, "ground_state": {"method": "r²SCAN", "program": "our DFT code", "energy_above_hull_meV_per_atom": 0, "magnetic_order": "none"}, "notes_on_the_results": {"notes": ["Charges from +2 to −2 were calculated, in a supercell of 112 atoms whose images lie 12.9 Å apart. There, at one mean-value k-point, away from Γ, VASP relaxed 13 defect structures with PBEsol, and then, with r²SCAN, the best at each charge that the defect held. A relaxation stops, often at its first step in the second functional, once it is predicted to gain under 4 meV more in the first or 8 meV in the second, and that gain is counted. One that runs out of steps may have up to 50 meV left. The size correction (after Kumagai and Oba) uses a static permittivity taken as 6.7 to 13.0 by axis. In our DFT code's perturbation theory with r²SCAN a polar vibration is too near zero in frequency to fix the permittivity, and that vibration is taken as real and very soft. Of three sites it is on the one that is lowest at a charge of 0, by 0.10 and 0.33 eV in PBEsol. Its other charges were started only there, and on another site its levels may differ. Of the ten sites that S has, only three were calculated.", "The study in r²SCAN has these doubts. At a charge of −2, but for the move of the conduction-band bottom to HSE06's, electrons are bound hardly more deeply than in the perfect crystal, if at all, and may lie on the host. So that charge isn't counted. A separate search, for the crystal's doping limits, found this defect lower, with a formation energy at the valence-band top of 9.06 eV at a charge of −4, though perhaps on another site. So a stable charge or a level may be missing or wrong here. Whether a charge more negative than 0 is stable isn't known, since that turns on an energy that this method can't give. The hybrid ran only on its structures, so a level beside a charge of −2 isn't settled here either.", "As the Fermi level rises through the gap, the defect's charge seems to go from 0 to −1, then −2. (0/−1) lies 2.53 eV above the valence-band top and 0.45 eV below the conduction-band bottom. (−1/−2) isn't settled, and came out 2.65 eV above the valence-band top and 0.34 eV below the conduction-band bottom. No positive state was found to be stable in the gap.", "Counting from the valence-band top, the study from r²SCAN's energies, in HSE06's gap of 2.4 eV, has (0/−2) at 2.07 eV. That puts (0/−2) 0.36 eV below HSE06's conduction-band bottom. Not all of that study's levels are settled.", "At a charge of 0, its nearest S (at first 2.08 Å away) moves about 0.5 Å inwards, and its nearest Ta (at first 2.45 Å away) moves about 0.1 Å outwards. At a charge of −1, with one unpaired electron and 83% of the atoms' spin on two Ta, its nearest S (at first 2.08 Å away) moves about 0.5 Å inwards, and its nearest Ta (at first 2.45 Å away) moves about 0.2 Å outwards. At a charge of −2, its nearest S (at first 2.08 Å away) moves about 0.45 Å inwards, and its nearest Ta (at first 2.45 Å away) moves about 0.3 Å outwards, and two S have formed a bond of 2.21 Å.", "At a charge of −2, DD-RSH-CAM leaves a force of 1.1 eV/Å, net of any in the perfect cell, on an atom, so that state might gain up to some tenths of an eV by relaxing.", "In the study in r²SCAN, the last electron at a charge of −1 is bound hardly more deeply, if at all, than one that traps itself in the perfect crystal, which gains 0.23 eV with its self-interaction avoided. So it may belong or pass to the host, and that charge may not be stable."]}, "run_times": {"this_property": ["Our DFT code, r²SCAN DFPT permittivity and Born charges with their ground state (56 atoms, 15 k-points, further k-points of its own for the field's response): 4.2 min on 16 vCPUs (Intel Xeon).", "Our DFT code, RPA@r²SCAN dielectric matrix at one q-point with its ground state (56 atoms, 2 k-points, 5,587 empty bands, 100 eV screening cutoff): 11 min on 16 vCPUs (AMD EPYC).", "Our DFT code, DD-RSH-CAM single point (56 atoms, 9 k-points): 4.1 min on 32 vCPUs (AMD EPYC).", "Our DFT code, DD-RSH-CAM's screened stand-in single point with band energies (56 atoms, 9 k-points, bands at 3 k-points): 18 min on 32 vCPUs (AMD EPYC).", "Our DFT code, r²SCAN single point (56 atoms, 12 k-points): 2.0 min on 16 vCPUs (Intel Xeon).", "Our DFT code, HSE06 single point with band energies (56 atoms, 9 k-points, bands at 3 k-points): 20 min on 32 vCPUs (Intel Xeon).", "Our DFT code, r²SCAN single point with band energies (56 atoms, 20 k-points, bands at 4 k-points): 38 s on 16 vCPUs (Intel Xeon).", "Our DFT code, r²SCAN DFPT Γ-point phonons, permittivity and Born charges with their ground state (56 atoms, 15 k-points, further k-points of its own for the field's response): 9.4 min on 16 vCPUs (Intel Xeon).", "pydefect, finite-size charge corrections, 13 runs: 2 to 4 s each on 4 vCPUs (AMD EPYC), summing to 33 s.", "Its runs, timed or not, include those on the perfect crystal, and the semilocal search for the defect's structures."]}}